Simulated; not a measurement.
{"formula": "ErV2Ga4", "space_group": "I4/mmm", "property": "relaxed structure and formation energy", "method": {"name": "r²SCAN", "program": "our DFT code", "known_error": "On magnetic metals in our tests, it missed measured formation enthalpies by 0.08 eV per atom and volumes by 2% on average. Its competing phases and elements may have used one too. Put on one zero, their energies agreed within 0.13 meV per atom in nine of ten, but about one magnetic run in fifty ended in another state."}, "notes": ["A learned potential took the relaxation's first steps, and DFT finished it. No distortion of lower symmetry was looked for, except any that an order of spins or orbitals brings, so the crystal may be unstable against one.", "The hull is built from a list of measured and predicted phases of these elements, in the same method. Most of those were relaxed by a learned potential and then loosely by DFT, which in a few left the potential's cell as it was.", "The states at the Fermi level are averaged over about 0.1 eV.", "Our list of phases has no other structure of this formula, so none was compared.", "Er is calculated as trivalent, with its 4f electrons held in the core, so their moment and levels are left out. Its PAW file is pslibrary's, regenerated with an added f projector that was set by agreement with VASP.", "Holding 4f in the core leaves false steps in formation energy from one lanthanide to the next. The energy above the hull mostly cancels these steps. A frozen 4f shell overstates the lanthanides' contraction. In our r²SCAN tests against measured cells, insulators' volumes were typically 2% too large with Pr or Nd and 1 to 2% too small with Dy to Tm, against 0.5% too large with Y, La or Lu."], "caution": "Some of these results are doubtful; see the notes after them.", "values": {"formation_energy_eV_per_atom": -0.518, "energy_above_hull_meV_per_atom": 0, "band_gap_eV": 0.0, "states_at_fermi_level_per_eV_per_atom": 0.48, "unenhanced_sommerfeld_coefficient_mJ_per_K2_per_mol_of_atoms": 1.14, "density_g_per_cm3": 7.96, "volume_Å3_per_atom": 16.33, "magnetic_order_without_4f_moments": "antiferromagnetic", "kind_of_order_is_decided_in_this_method": true, "net_moment_without_4f_moments_μB_per_formula_unit": 0.0, "dimensions_of_bonding": 3, "is_polar": false, "nearest_neighbours_Å": {"Ga–Ga": 2.58, "V–V": 2.64, "Er–Ga": 2.83}, "neighbours": {"Er": "12 Ga (4 at 2.83 and 8 at 3.21 Å)", "V": "2 V at 2.64 Å and 8 Ga at 2.72 Å", "Ga": "4 Ga (2 at 2.58 and 2 at 2.83 Å), 4 V at 2.72 Å and 3 Er (1 at 2.83 and 2 at 3.21 Å)"}, "shortest_distances_of_other_pairs_Å": {"Er–V": 3.54}, "lowest_mixture_of_other_formulas": [{"formula": "VGa", "space_group": "P4/mmm", "share_of_atoms": 0.571, "formation_energy_eV_per_atom": -0.301, "structure_is_by_analogy": true}, {"formula": "ErGa2", "space_group": "P6/mmm", "share_of_atoms": 0.429, "formation_energy_eV_per_atom": -0.731, "structure_is_from": "the Materials Project"}], "energy_above_that_mixture_meV_per_atom": -32}, "measured": ["Measured at an unlisted temperature: a = 6.585 Å and c = 5.237 Å (Dopovidi Akademii Nauk Ukrains'koi RSR, Seriya A: Fiziko-Matematichni Ta Tekhnichni Nauki 43, 89, 1981; COD 1524857). The relaxed volume is 0.7% larger. In the measured cell, the relaxed fractional coordinates put every atom within 0.02 Å of its measured place.", "Measured: volume 16.22 Å³/atom (diffraction)."], "structure": {"cell": {"a": 6.576, "c": 5.287}, "sites": [["Er", "2a", 0, 0, 0], ["V", "4d", 0, 0.5, 0.25], ["Ga", "8h", 0.3038, 0.3038, 0]], "relaxed_in": "r²SCAN", "before_relaxation": {"source": "a measured one from the Crystallography Open Database", "space_group": "I4/mmm", "cell": {"a": 6.585, "c": 5.237}, "sites": [["Er", "2a", 0, 0, 0], ["V", "4d", 0, 0.5, 0.25], ["Ga", "8h", 0.302, 0.302, 0]]}}, "notes_on_the_results": {"notes": ["The formation energy is relative to hcp Er (taken without spin, though weak 5d moments would lower it by about 20 meV per atom), bcc V and α-Ga.", "The relaxed crystal is itself among the listed phases, one from the Materials Project, and the Materials Project or the COD lists a sample in its space group.", "Only some starts reach its moments, and DFT often gives such a metal moments that the real one lacks, so this one's may not be real."]}, "run_times": {"relaxation_and_ground_state": ["Our DFT code, r²SCAN single point, 22 runs: from 5 s (7 atoms, 7×7×7 k-mesh, light settings) to 21 s (14 atoms, 160 k-points, spin-polarised, light settings) on 4 vCPUs (AMD EPYC), summing to 4.8 min.", "Our DFT code, r²SCAN single point, 7 runs (14 atoms, spin-polarised): from 11 s to 29 s (both of those: 160 k-points, light settings) on 16 vCPUs (AMD EPYC), summing to 1.9 min.", "Our DFT code, r²SCAN relaxation, 3 runs (spin-polarised, 6 steps): from 11 s (7 atoms, 7×7×7 k-mesh) to 16 s (14 atoms, 160 k-points) on 16 vCPUs (AMD EPYC), summing to 38 s.", "Our DFT code, r²SCAN single point with band energies (14 atoms, 384 k-points, bands at 118 k-points, spin-polarised): 39 s on 16 vCPUs (AMD EPYC).", "Together these used 70 vCPU-minutes."]}}